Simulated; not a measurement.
{"formula": "Hf6FeZn2", "space_group": "P-62m", "property": "electric field gradients and quadrupole couplings", "method": {"name": "r²SCAN", "program": "dft", "known_error": "In our tests on 74 crystals, none a known magnet or with a U, 83 quadrupole couplings lay typically 10% from the measured ones, but small ones can be far off, and in four salts with nearly degenerate d orbitals Fe's Mössbauer splittings were mostly 1.6 to 3 times too large."}, "notes": ["The gradients are for atoms at rest. Vzz is the tensor's principal value of largest size. A coupling is the size of eQVzz/h, for the isotope's tabulated quadrupole moment Q (Stone, IAEA, INDC(NDS)-0833, 2021). A site's number counts its element's sites in the structure's order.", "Spin–orbit coupling is left out, which can move the gradients at and beside Hf. In our tests it moved some heavy elements' by next to nothing, and Bi's in Bi₂Se₃ by over half.", "The remaining notes are on the crystal's structure and ground state.", "r²SCAN puts the magnetic metals Cr, Fe and Co too low in energy beside many of their compounds, so one that has been made can seem unstable, most of all where that element is among its competing phases.", "r²SCAN can give a metal moments that are too large, or that the real one lacks, and can choose the wrong order."], "caution": "Some of these results are doubtful; see the notes after them.", "values": {"sites": {"Hf1": {"Vzz_1e21_V_per_m2": -19.1, "asymmetry": 0.72, "isotope": "177Hf", "quadrupole_coupling_size_MHz": 1556, "highest_NQR_line_MHz": 315}, "Hf2": {"Vzz_1e21_V_per_m2": -4.6, "asymmetry": 0.41, "isotope": "177Hf", "quadrupole_coupling_size_MHz": 375, "highest_NQR_line_MHz": 78.9}, "Fe": {"Vzz_1e21_V_per_m2": 7.0, "asymmetry": 0.01}, "Zn": {"Vzz_1e21_V_per_m2": 6.93, "asymmetry": 0.03, "Vzz_axis": "along c", "isotope": "67Zn", "quadrupole_coupling_size_MHz": 20.5, "highest_NQR_line_MHz": 6.13}}}, "structure": {"cell": {"a": 7.734, "c": 3.321}, "sites": [["Hf", "3f", 0.3948, 0, 0], ["Hf", "3g", 0.7474, 0, 0.5], ["Fe", "1a", 0, 0, 0], ["Zn", "2d", "1/3", "2/3", 0.5]], "relaxed_in": "r²SCAN", "starting_structure": "a calculated one from the Alexandria database"}, "ground_state": {"method": "r²SCAN", "program": "dft", "energy_above_hull_meV_per_atom": 74, "magnetic_order": "antiferromagnetic"}, "notes_on_the_results": {"notes": ["At Hf1, Hf2 and Fe, a coarser mesh of k-points may change the gradient by up to a quarter, or by 0.04 × 10²¹ V/m² where it is small.", "The gradients are those of the magnetic state, whose order, uneven filling of the orbitals or slight distortion can give a site a gradient or an asymmetry that the structure's symmetry forbids. Where it makes a site's atoms differ, the largest is given. Vzz runs from −4.60 to −3.83 at Hf2. An NQR line leaves out the hyperfine field of that order, which would split it."]}, "run_times": {"this_property": ["r²SCAN single point with electric field gradients, 2 runs (18 atoms, spin-polarised): 3.2 min (270 k-points) and 5.1 min (560 k-points) on 16 vCPUs (AMD EPYC)."]}}